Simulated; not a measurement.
{"formula": "PtGeSe", "space_group": "Pca2_1", "property": "Raman spectrum", "method": {"name": "harmonic modes at Γ, from force constants, Born charges and Raman tensors by perturbation theory in r²SCAN, with Placzek's formula for a powder's areas at 532 nm and 300 K, off resonance", "program": "The DFT code, with our own scripts for the modes, their symmetries and their areas", "known_error": "In our tests on 40 insulators, half of 110 measured Raman lines were met within 1.4%, and nine in ten within 7%; the line of largest area was the one that is measured strongest in 8 of 10 crystals (whose spectra we took from memory), and no efficiency was set against a measured one."}, "notes": ["Strongest means of largest area. Widths aren't calculated, and a narrow line may stand taller.", "Only a few kinds of bond are examined in naming a mode's motion, so it may also stretch others.", "The values leave out spin–orbit coupling."], "caution": "Some of these results are doubtful; see the notes after them.", "structure": {"cell": {"a": 6.054, "b": 6.111, "c": 6.025}, "sites": [["Pt", "4a", -0.0095, 0.2605, 0], ["Ge", "4a", 0.1177, 0.6253, 0.1212], ["Se", "4a", 0.1166, 0.1368, 0.3886]], "relaxed_in": "r²SCAN", "starting_structure": "a measured one from the Crystallography Open Database"}, "values": {"lines_allowed_by_symmetry": 33, "strongest_line_cm-1": 225, "strongest_line_percent_of_area": 11, "strongest_line_efficiency_1e-9_per_cm_per_sr": 1500, "total_efficiency_1e-9_per_cm_per_sr": 14000, "lines": [{"frequency_cm-1": 101, "symmetry": "B2", "area_percent_of_strongest": 28, "kinetic_energy_and_motion": "Pt 64%, Ge 20%, Se 16%"}, {"frequency_cm-1": 101, "symmetry": "A1", "area_percent_of_strongest": 45, "kinetic_energy_and_motion": "Pt 65%, Ge 19%, Se 16%"}, {"frequency_cm-1": 102, "symmetry": "B1", "area_percent_of_strongest": 32, "kinetic_energy_and_motion": "Pt 64%, Ge 18%, Se 18%"}, {"frequency_cm-1": 102, "symmetry": "A2", "area_percent_of_strongest": 4, "kinetic_energy_and_motion": "Pt 58%, Ge 24%, Se 19%"}, {"frequency_cm-1": 109, "symmetry": "A2", "area_percent_of_strongest": "<1", "kinetic_energy_and_motion": "Pt 75%"}, {"frequency_cm-1": 110, "symmetry": "A2", "area_percent_of_strongest": 48, "kinetic_energy_and_motion": "Pt 77%"}, {"frequency_cm-1": 142, "symmetry": "B2", "area_percent_of_strongest": 26, "kinetic_energy_and_motion": "Pt 96%"}, {"frequency_cm-1": 142, "symmetry": "B1", "area_percent_of_strongest": 5, "kinetic_energy_and_motion": "Pt 95%"}, {"frequency_cm-1": 143, "symmetry": "A1", "area_percent_of_strongest": 37, "kinetic_energy_and_motion": "Pt 91%"}, {"frequency_cm-1": 166, "symmetry": "A2", "area_percent_of_strongest": "<1", "kinetic_energy_and_motion": "Pt 42%, Ge 31%, Se 27%"}, {"frequency_cm-1": 169, "symmetry": "A1", "area_percent_of_strongest": 23, "kinetic_energy_and_motion": "Ge 35%, Se 33%, Pt 32%"}, {"frequency_cm-1": 172, "symmetry": "B1", "area_percent_of_strongest": 9, "kinetic_energy_and_motion": "Ge 36%, Se 32%, Pt 32%"}, {"frequency_cm-1": 172, "symmetry": "B2", "area_percent_of_strongest": 8, "kinetic_energy_and_motion": "Ge 35%, Se 34%, Pt 31%"}, {"frequency_cm-1": 180, "symmetry": "A1", "area_percent_of_strongest": 23, "kinetic_energy_and_motion": "Se 81%, Ge 16%"}, {"frequency_cm-1": 182, "symmetry": "A1", "area_percent_of_strongest": 99, "kinetic_energy_and_motion": "Se 69%, Ge 26%"}, {"frequency_cm-1": 187, "symmetry": "A2", "area_percent_of_strongest": 16, "kinetic_energy_and_motion": "Se 81%, Ge 16%"}, {"frequency_cm-1": 187, "symmetry": "B1", "area_percent_of_strongest": 6, "kinetic_energy_and_motion": "Se 73%, Ge 21%"}, {"frequency_cm-1": 191, "symmetry": "B2", "area_percent_of_strongest": "<1", "kinetic_energy_and_motion": "Se 79%, Ge 18%"}, {"frequency_cm-1": 205, "symmetry": "B2", "area_percent_of_strongest": 22, "kinetic_energy_and_motion": "Se 81%"}, {"frequency_cm-1": 209, "symmetry": "A2", "area_percent_of_strongest": 2, "kinetic_energy_and_motion": "Se 85%"}, {"frequency_cm-1": 209, "symmetry": "B1", "area_percent_of_strongest": 55, "kinetic_energy_and_motion": "Se 84%"}, {"frequency_cm-1": 225, "symmetry": "A1", "area_percent_of_strongest": 100, "kinetic_energy_and_motion": "Se 50%, Ge 47%; stretches Ge–Se"}, {"frequency_cm-1": 226, "symmetry": "A1", "area_percent_of_strongest": 63, "kinetic_energy_and_motion": "Ge 67%, Pt 20%; stretches Pt–Ge"}, {"frequency_cm-1": 228, "symmetry": "B2", "area_percent_of_strongest": 35, "kinetic_energy_and_motion": "Ge 70%, Pt 16%; stretches Pt–Ge"}, {"frequency_cm-1": 233, "symmetry": "B1", "area_percent_of_strongest": 36, "kinetic_energy_and_motion": "Ge 61%, Pt 29%; stretches Pt–Ge"}, {"frequency_cm-1": 235, "symmetry": "A2", "area_percent_of_strongest": 37, "kinetic_energy_and_motion": "Ge 68%, Pt 21%; stretches Pt–Ge"}, {"frequency_cm-1": 236, "symmetry": "A1", "area_percent_of_strongest": 77, "kinetic_energy_and_motion": "Ge 63%, Pt 25%; stretches Pt–Ge"}, {"frequency_cm-1": 241, "symmetry": "B1", "area_percent_of_strongest": 27, "kinetic_energy_and_motion": "Se 48%, Ge 46%; stretches Ge–Se"}, {"frequency_cm-1": 241, "symmetry": "B2", "area_percent_of_strongest": 10, "kinetic_energy_and_motion": "Ge 49%, Se 49%; stretches Ge–Se"}, {"frequency_cm-1": 242, "symmetry": "A2", "area_percent_of_strongest": 32, "kinetic_energy_and_motion": "Se 52%, Ge 45%; stretches Ge–Se"}, {"frequency_cm-1": 256, "symmetry": "B1", "area_percent_of_strongest": 20, "kinetic_energy_and_motion": "Ge 83%; stretches Pt–Ge"}, {"frequency_cm-1": 258, "symmetry": "A2", "area_percent_of_strongest": "<1", "kinetic_energy_and_motion": "Ge 83%; stretches Pt–Ge"}, {"frequency_cm-1": 260, "symmetry": "B2", "area_percent_of_strongest": 3, "kinetic_energy_and_motion": "Ge 80%, Pt 18%; stretches Pt–Ge"}], "optical_modes_by_where_symmetry_allows_them": {"Raman": "9A2", "Raman and infrared": "8A1 + 8B1 + 8B2"}, "mean_electronic_permittivity": 19.15}, "ground_state": {"method": "r²SCAN", "program": "dft", "energy_above_hull_meV_per_atom": 0, "magnetic_order": "none"}, "notes_on_the_results": {"notes": ["The line at 182 cm⁻¹ is 99% as strong as the strongest, so a small error could make them change places.", "A spectrum might not resolve the strongest and the line at 225.5 cm⁻¹. As one line, they would have an efficiency of 2434 × 10⁻⁹ per cm and steradian, but only vibrations that symmetry makes equal count as one line here.", "In the vibration at 225 cm⁻¹, with the largest move of an atom taken as 0.1 Å, the first-order changes of length include +0.18 Å for Ge–Se (2.47 Å long), −0.08 to +0.03 Å for Pt–Ge (2.47 to 2.48 Å long) and −0.05 to +0.01 Å for Pt–Se (2.58 to 2.60 Å long, and changing most at 2.60).", "With a least direct gap of only 1.18 eV in r²SCAN, the Raman strengths are rough, and in our test a gap of 1.2 eV gave ZnO the wrong strongest line. They grow fast as a gap narrows, so any error in the gap shows in them, and a laser of 2.33 eV that is near the real gap, or above it, gives other strengths, by resonance.", "Polar modes are given at their transverse frequencies, with only the Raman area that is scattered within about 15 cm⁻¹ of those. Their longitudinal and oblique waves scatter at other frequencies, up to 276 cm⁻¹, and are left out of the lines, the total and the shares.", "A separate calculation of its harmonic spectrum, by frozen waves, found no imaginary mode at its own wavevectors.", "The remaining notes are on the crystal's structure and ground state.", "At its size, the gap in r²SCAN is typically 20 to 40% too narrow, by our tests, and can be under half the real one."]}, "run_times": {"this_property": ["r²SCAN DFPT Γ-point phonons, permittivity and Born charges with their ground state (12 atoms, 96 k-points, 8×8×8 k-mesh for the density and further k-points of its own for the field's response): 3.2 min on 16 vCPUs (AMD EPYC).", "r²SCAN DFPT Raman tensors and χ⁽²⁾ with their ground state (12 atoms, 4×4×4 k-mesh, 10×10×10 k-mesh for the density and further k-points of its own for the field's response): 10 min on 16 vCPUs (AMD EPYC).", "Together these used 3.6 vCPU-hours."]}}